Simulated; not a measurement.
{"fragment": "cyclo[CH2CH2CH2CH2CH]", "formula": "C5H9", "face": "Rh(211)", "about": "Part of a network of reactions for the thermal atomic layer deposition of Rh on itself. The slab was cut from the crystal at rev-vdW-DF2's lattice (a = 3.811 Å), and is 8.4 Å thick, with its lowest 50% of atoms held. It has (111) terraces three atoms wide, between (100) steps. In rev-vdW-DF2's tests of this slab with Cl, CO and an adatom, a finer k-mesh than the energies' moved an energy of adsorption by up to 0.02 eV (1.3%), a wider cell (where the site was the same) by 0.006 eV (0.4%), and more held layers by 0.03 eV (1.7%), where the percentages are of those energies' mean size. The clean slab has no moment in rev-vdW-DF2, but r²SCAN+rVV10 has a magnetic state that is 2 meV an atom lower, which isn't used.", "method": "Plane-wave PAW DFT. rev-vdW-DF2 made the structures and vibrations, from starts that learned potentials proposed, and r²SCAN+rVV10, optB88-vdW and RPBE are single points on those structures. optB88-vdW is close kin to rev-vdW-DF2, so their agreement shows little, and RPBE has no dispersion, so it binds large fragments too weakly. A star marks what is adsorbed. Each fragment is alone in its cell on a clean face, where a film that grows is crowded and rough. Energies are electronic, with no zero-point energy unless they say so. The slab is Rh72, with its lowest 36 atoms held, in a cell of 1.07 nm² by 25 Å, with a dipole correction. Its k-mesh is 2×2 shifted for structures and 3×3 for energies, which are extrapolated from a Gaussian smearing of 0.2 eV. Each energy had a search for lower electronic states. rev-vdW-DF2's also tested for a magnet, and the other methods have spin only where it found one. Free molecules and solids were relaxed in rev-vdW-DF2 too, in cells and meshes of their own, and each method has one cutoff for them and the slab. Atoms count as bonded within 1.22 times the sum of their covalent radii plus 0.1 Å, and hollows of different stacking aren't told apart. Wavenumbers are with the slab held still, so by the reduced mass the stretch of a bond to one of its atoms is too low, by up to about half where that atom is much the lighter.", "search": "The learned potential PET-MAD relaxed 112 starts, which were made by docking it at random sites. It then tried 96 changes to the lowest. Another learned potential relaxed 144 more starts. DFT relaxed 5 of the proposed structures.", "known_errors": ["Against 9 binding energies of H, O and small molecules on Ru, Rh and Ir, derived from measurements, the mean absolute error was 0.33 eV (29% of the mean size) in rev-vdW-DF2, 0.49 (43%) in r²SCAN+rVV10, 0.33 (29%) in optB88-vdW and 0.29 (25%) in RPBE. In rev-vdW-DF2, all of them were too strong. RPBE's error is mostly that of NH₃ and two alkanes, which it binds too weakly or not at all. In rev-vdW-DF2, 7 differences between them of over 0.2 eV (0.61 on average) were 25% off, and 100% had the right sign. So rev-vdW-DF2 missed our pass mark (0.2 eV and 25%, with differences under 50% off and 85% right in sign). Trends between faces are barely tested. No measured case had a halogen, a precursor or a large ligand, or was on Mo or a compound.", "A random 75 early fragments were searched again, about three times as hard and from another seed. In rev-vdW-DF2 that found a state over 0.1 eV lower (3% of a mean formation energy) in 6 of them, by at most 0.8 eV. The larger ones among them had had about 50 to 65 starts on PET-MAD, where later ones have 112."], "first_starts_that_became_something_else_on_PET-MAD": {"cyclo[CH2CH2CH2CHCH]* + H*": 2, "cyclo[CCH2CH2CH2CH]* + 2 H*": 1}, "formation_energy_eV": {"reaction": "5 CH4(g) → cyclo[CH2CH2CH2CH2CH]* + 5.5 H2(g)", "rev-vdW-DF2": 2.9, "r²SCAN+rVV10": 3.14, "optB88-vdW": 2.97, "RPBE": 4.71, "range": "1.81 eV, 53% of their mean size (0.24 eV without RPBE)", "signs": "agree"}, "in_rev-vdW-DF2": {"bonded": "C to 2 Rh; H to 1 Rh (×2); C to 1 Rh", "bonds_to_the_slab_Å": {"C1–Rh(s)": [2.15, 2.28], "H2–Rh(s)": [1.95], "C12–Rh(s)": [2.32], "H13–Rh(s)": [1.81]}, "own_bonds_Å": {"C1–H2": 1.15, "C1–C3": 1.53, "C3–C6": 1.53, "C6–C9": 1.53, "C1–C12": 1.51, "C9–C12": 1.54, "C12–H13": 1.21}, "bader_charge_e": -0.04, "bader_charges_e": {"C1": -0.18, "C3": 0.03, "C6": 0.03, "C9": 0.05, "C12": -0.04}, "work_function_eV": {"clean": 5.15, "with_it": 4.32}, "d_band_centre_of_the_bonded_atoms_when_clean_eV": -1.6, "largest_move_of_a_slab_atom_Å": 0.11, "wavenumbers_cm-1": "48 62 90 136 197 242 289 372 554 621 744 833 838 853 890 897 965 1004 1018 1046 1107 1125 1156 1188 1205 1219 1268 1287 1293 1403 1425 1435 1535 1864 2446 2890 2902 2920 2934 2993 2998 3002", "poses_and_their_eV_above_it_on_the_structures_mesh": [["C to 2 Rh; H to 1 Rh (×2); C to 1 Rh", 0.0], ["C to 2 Rh; H to 1 Rh (×2); C to 1 Rh", 0.1], ["C to 1 Rh", 0.12], ["C to 2 Rh; H to 1 Rh", 0.18]], "structure_Å": "C1 0.00 0.00 1.74; H2 -1.11 0.21 1.94; C3 0.94 1.12 2.20; H4 1.14 1.86 1.42; H5 0.46 1.65 3.04; C6 2.19 0.37 2.68; H7 2.80 0.96 3.37; H8 2.82 0.11 1.81; C9 1.62 -0.90 3.32; H10 1.22 -0.69 4.32; H11 2.36 -1.71 3.42; C12 0.44 -1.28 2.41; H13 0.90 -2.11 1.65; H14 -0.37 -1.87 2.86; Rh(s) -1.45 0.49 0.04; Rh(s) 0.66 -1.22 0.09"}, "run_times": ["a search for a fragment's poses with the learned potential PET-MAD (86 atoms): 879 s on 16 vCPUs (Intel Xeon).", "relaxations with a learned potential, and not DFT (86 atoms): 27 s on one shared H100.", "rev-vdW-DF2 relaxation of a slab, 6 runs (72 to 86 atoms): 34 to 652 s each on 16 vCPUs (AMD EPYC, Intel Xeon).", "rev-vdW-DF2 single point on a slab, with a search for lower electronic states, 3 runs (72 to 86 atoms): 25 to 438 s each on 16 vCPUs (AMD EPYC).", "r²SCAN+rVV10 single point on a slab, with a search for lower electronic states, 2 runs (72 to 86 atoms): 122 to 389 s each on 16 vCPUs (AMD EPYC, Intel Xeon).", "optB88-vdW single point on a slab, with a search for lower electronic states, 2 runs (72 to 86 atoms): 38 to 151 s each on 16 vCPUs (AMD EPYC).", "RPBE single point on a slab, with a search for lower electronic states, 2 runs (72 to 86 atoms): 29 to 197 s each on 16 vCPUs (AMD EPYC, Intel Xeon).", "rev-vdW-DF2 force constants of an adsorbate by finite differences in the DFT code, 3 runs (86 atoms): 417 to 1,065 s each on 16 vCPUs (AMD EPYC, Intel Xeon)."]}